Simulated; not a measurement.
{"formula": "PbV6O11", "space_group": "Cc", "property": "orbital make-up of the electronic states", "method": {"name": "r²SCAN+U (U = 1 eV on V), with Löwdin's projections of the states", "program": "our DFT code", "known_error": "In our tests on eleven compounds of Cr to Ni, VASP's U, which acts on other orbitals than our DFT code's, gave the d states 1 to 9 points more of the valence edge, in one made the lowest empty state another band's, and moved the d states' centre up by up to 0.4 eV and the anion's p down by up to 0.6 in the five where those were compared, while another choice of orbitals often changes a share by 10 to 60% of itself."}, "notes": ["Our DFT code projects the states on free atoms' orbitals, made orthogonal by Löwdin's method, and our own script averages over energy, so counts and shares are approximate.", "A shell's centre is the mean energy of the middle 80% of its filled states, over all its element's atoms, and its marks are the means around their 10% and 90% points. Its count includes its share of the bonds, so a formally empty shell has one too.", "What a shell has below the lowest energy that is counted, as in the 2s bands of N, O and F, is left out, so its count can be short.", "Energies are from the valence-band top, and states are counted down to −12 eV, or −17 for Pb 6s. A shell may have gaps between its marks, so its centre is a mean and needn't be a level. Weight in a distant band can pull a mark far out, and the centre too.", "The U lowers the filled states of the shell that it acts on and raises the empty ones, so these figures depend on its size.", "The shares of the highest filled and the lowest empty state are means over any states that are degenerate with them. Those within 0.3 eV can differ, since a flatter band nearby can outweigh that state.", "The rest of the states lies in shells that aren't named, such as most elements' outer s, or in no orbital, as between the atoms. Most metals' empty p shells aren't projected on, so their neighbours' counts and shares take in part of that weight.", "These states are calculated without spin–orbit coupling, which would split Pb 6p.", "The remaining notes are on the crystal's structure and ground state.", "In our tests on oxides, the gap in r²SCAN with a U missed measured ones by 0.5 eV on average, and was about as often too wide as too narrow.", "r²SCAN+U can choose the wrong magnetic order, or give one to a crystal that really has none.", "With a U, an order of the d orbitals can distort a crystal far more than it really does."], "caution": "The crystal's structure or ground state is in some doubt; see the notes after the results.", "values": {"filled_shells": {"Pb 6s": {"electrons_per_atom": 1.9, "centre_eV": -7.23, "lower_mark_eV": -9.0, "upper_mark_eV": -2.6}, "Pb 6p": {"electrons_per_atom": 0.9, "centre_eV": -5.03, "lower_mark_eV": -6.5, "upper_mark_eV": -2.3}, "V 3d": {"electrons_per_atom": 3.1, "centre_eV": -3.08, "lower_mark_eV": -6.4, "upper_mark_eV": -0.3}, "O 2p": {"electrons_per_atom": 5.0, "centre_eV": -4.58, "lower_mark_eV": -6.5, "upper_mark_eV": -2.7}}, "shares_within_0.3_eV_of_the_valence_band_top_percent": {"V 3d": 76, "O 2p": 22, "the rest": 2}, "shares_within_0.3_eV_of_the_conduction_band_bottom_percent": {"V 3d": 83, "O 2p": 14, "the rest": 2}, "shares_of_the_highest_filled_state_percent": {"V 3d": 72, "O 2p": 25, "the rest": 2}, "shares_of_the_lowest_empty_state_percent": {"V 3d": 87, "O 2p": 10, "the rest": 2}, "other_spins_edge_below_the_valence_band_top_eV": 0.07, "other_spins_edge_above_the_conduction_band_bottom_eV": 0.73, "top_and_bottom_have_opposite_spins": false}, "structure": {"cell": {"a": 5.866, "b": 10.027, "c": 13.143, "beta": 90.28}, "sites": [["Pb", "4a", 0, 0.1699, 0], ["V", "4a", 0.0018, 0.1646, 0.5294], ["V", "4a", 0.0033, 0.0031, 0.2725], ["V", "4a", 0.0036, 0.4991, 0.4169], ["V", "4a", 0.2531, 0.2501, 0.272], ["V", "4a", 0.2623, 0.254, 0.7716], ["V", "4a", 0.494, 0.0004, 0.1264], ["O", "4a", 0.0024, 0.3323, 0.1969], ["O", "4a", 0.0054, 0.351, 0.5235], ["O", "4a", 0.0072, 0.3232, 0.8562], ["O", "4a", 0.0125, 0.1671, 0.6823], ["O", "4a", 0.2306, 0.419, 0.0262], ["O", "4a", 0.2382, 0.092, 0.8549], ["O", "4a", 0.2473, 0.0842, 0.1945], ["O", "4a", 0.2515, 0.4093, 0.6976], ["O", "4a", 0.2687, 0.0824, 0.5215], ["O", "4a", 0.271, 0.4137, 0.357], ["O", "4a", 0.4974, 0.3298, 0.8636]], "relaxed_in": "r²SCAN+U (U = 1 eV on V)", "starting_structure": "a measured one from the Crystallography Open Database"}, "ground_state": {"method": "r²SCAN+U", "program": "our DFT code", "energy_above_hull_meV_per_atom": 7, "magnetic_order": "ferrimagnetic"}, "notes_on_the_results": {"notes": ["The remaining notes are on the crystal's structure and ground state.", "The crystal's relaxation began in space group P6_3mc with 36 atoms in the primitive cell, and didn't keep that symmetry.", "The electrons with a U may settle in several states, and this is the lowest that a search found in this cell.", "The ground state's band edges weren't searched for again with spin–orbit coupling, so its gap with that may be too wide."]}, "run_times": {"this_property": ["Our DFT code, r²SCAN+U single point with density of states (36 atoms, 108 k-points, 605-point k-mesh for the density of states, spin-polarised): 11 min on 16 vCPUs (AMD EPYC)."]}}